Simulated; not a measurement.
{"formula": "CuNbO3", "space_group": "Pnma", "property": "orbital make-up of the electronic states", "method": {"name": "r²SCAN, with Löwdin's projections of the states", "program": "our DFT code", "known_error": "In our tests on 61 crystals, our DFT code and VASP agreed within 0.05 eV on a centre and 1 point on a share nine times in ten, but another choice of orbitals often changes a share by 10 to 60% of itself, and typically moves a centre by 0.1 eV, or by 0.3 for an early metal's d and 0.7 for a metal's p."}, "notes": ["Our DFT code projects the states on free atoms' orbitals, made orthogonal by Löwdin's method, and our own script averages over energy, so counts and shares are approximate.", "A shell's centre is the mean energy of the middle 80% of its filled states, over all its element's atoms, and its marks are the means around their 10% and 90% points. Its count includes its share of the bonds, so a formally empty shell has one too.", "What a shell has below the lowest energy that is counted, as in the 2s bands of N, O and F, is left out, so its count can be short.", "Energies are from the valence-band top, and states are counted down to −12 eV. A shell may have gaps between its marks, so its centre is a mean and needn't be a level. Weight in a distant band can pull a mark far out, and the centre too.", "The shares of the highest filled and the lowest empty state are means over any states that are degenerate with them. Those within 0.3 eV can differ, since a flatter band nearby can outweigh that state.", "The rest of the states lies in shells that aren't named, such as most elements' outer s, or in no orbital, as between the atoms. Most metals' empty p shells aren't projected on, so their neighbours' counts and shares take in part of that weight.", "The remaining notes are on the crystal's structure and ground state.", "r²SCAN binds monovalent Cu in oxides too weakly against divalent Cu and the metal, by about 0.1 eV for each Cu atom in our test against measurement. So it makes Cu₂O unstable against CuO and Cu, though the real one is stable.", "r²SCAN puts Cu's and Ag's filled d levels too high, so such a compound's gap is typically 0.8 to 1.5 eV too narrow, and can close."], "caution": "The crystal's structure or ground state is in some doubt; see the notes after the results.", "structure": {"cell": {"a": 5.629, "b": 7.718, "c": 5.175}, "sites": [["Cu", "4c", 0.0742, 0.25, 0.4806], ["Nb", "4a", 0, 0, 0], ["O", "4c", 0.0211, 0.25, 0.1104], ["O", "8d", 0.2004, 0.0559, 0.6935]], "relaxed_in": "r²SCAN", "starting_structure": "a calculated one from the Open Quantum Materials Database"}, "values": {"filled_shells": {"Cu 3d": {"electrons_per_atom": 9.7, "centre_eV": -0.91, "lower_mark_eV": -3.2, "upper_mark_eV": -0.3}, "Nb 4d": {"electrons_per_atom": 2.6, "centre_eV": -5.68, "lower_mark_eV": -7.4, "upper_mark_eV": -1.2}, "O 2p": {"electrons_per_atom": 4.9, "centre_eV": -4.87, "lower_mark_eV": -7.0, "upper_mark_eV": -2.6}}, "shares_within_0.3_eV_of_the_valence_band_top_percent": {"Cu 3d": 75, "O 2p": 18, "Nb 4d": 4, "the rest": 3}, "shares_within_0.3_eV_of_the_conduction_band_bottom_percent": {"Nb 4d": 86, "Cu 3d": 7, "O 2p": 5, "the rest": 1}, "shares_of_the_highest_filled_state_percent": {"Cu 3d": 77, "O 2p": 18, "Nb 4d": 4, "the rest": 2}, "shares_of_the_lowest_empty_state_percent": {"Nb 4d": 93, "Cu 3d": 6}}, "ground_state": {"method": "r²SCAN", "program": "our DFT code", "energy_above_hull_meV_per_atom": 97, "magnetic_order": "none"}, "notes_on_the_results": {"notes": ["The remaining notes are on the crystal's structure and ground state.", "Another structure of this formula, a measured one (COD 1530352) in space group C2/m, lies 65 meV per atom below the crystal."]}, "run_times": {"this_property": ["Our DFT code, r²SCAN single point with density of states (20 atoms, 120 k-points, 770-point k-mesh for the density of states): 27 s on 16 vCPUs (AMD EPYC)."]}}